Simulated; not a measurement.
{"formula": "BaZnSn", "space_group": "P6_3/mmc", "property": "orbital make-up of the electronic states", "method": {"name": "r²SCAN, with Löwdin's projections of the states", "program": "our DFT code", "known_error": "In our tests on 61 crystals, our DFT code and VASP agreed within 0.05 eV on a centre and 1 point on a share nine times in ten, but another choice of orbitals often changes a share by 10 to 60% of itself, and typically moves a centre by 0.1 eV, or by 0.3 for an early metal's d and 0.7 for a metal's p."}, "notes": ["Our DFT code projects the states on free atoms' orbitals, made orthogonal by Löwdin's method, and our own script averages over energy, so counts and shares are approximate.", "A shell's centre is the mean energy of the middle 80% of its filled states, over all its element's atoms, and its marks are the means around their 10% and 90% points. Its count includes its share of the bonds, so a formally empty shell has one too.", "In our tests against measurement (in arXiv:1505.05245 and arXiv:2007.11150), r²SCAN put the d states of Zn and Cd 1.6 to 3.2 eV too high.", "Energies are from the Fermi level, and states are counted down to −17 eV. A shell may have gaps between its marks, so its centre is a mean and needn't be a level. Weight in a distant band can pull a mark far out, and the centre too.", "Densities of states are of both spins, and are converged to about 5%, except beside narrow peaks and in dips. Those at the Fermi level are averaged over about 0.1 eV, so beside a steep edge they take in its tail.", "The rest of the states lies in shells that aren't named, such as most elements' outer s, or in no orbital, as between the atoms. Most metals' empty p shells aren't projected on, so their neighbours' counts and shares take in part of that weight.", "The empty d shell of Ba is projected on for the shares, and not for the counts.", "The d shell of Ba is wide enough to take in part of the neighbours' states, so its weight at the Fermi level can be too high.", "These states are calculated without spin–orbit coupling, which would split Ba 5p and Sn 5p."], "values": {"filled_shells": {"Ba 5p": {"electrons_per_atom": 6.0, "centre_eV": -13.98, "lower_mark_eV": -14.1, "upper_mark_eV": -13.9}, "Zn 3d": {"electrons_per_atom": 10.0, "centre_eV": -7.48, "lower_mark_eV": -7.7, "upper_mark_eV": -7.2}, "Sn 5s": {"electrons_per_atom": 1.7, "centre_eV": -7.18, "lower_mark_eV": -8.3, "upper_mark_eV": -3.7}, "Sn 5p": {"electrons_per_atom": 4.2, "centre_eV": -1.74, "lower_mark_eV": -4.7, "upper_mark_eV": -0.7}}, "states_at_the_fermi_level_per_eV_per_atom": 0.16, "mean_states_per_eV_per_atom_in_ranges_from_the_fermi_level": {"−1.5 to 0 eV": 0.61, "−0.3 to 0 eV": 0.11, "0 to 0.3 eV": 0.29, "0 to 1.5 eV": 0.43}, "shares_at_the_fermi_level_percent": {"Ba 5d": 56, "Sn 5p": 26, "Zn 3d": 1, "the rest": 17}, "states_at_the_fermi_level_per_eV_per_atom_of_its_element": {"Ba 5d": 0.27, "Zn 3d": 0.003, "Sn 5s": 0.001, "Sn 5p": 0.12}}, "structure": {"cell": {"a": 4.692, "c": 9.976}, "sites": [["Ba", "2a", 0, 0, 0], ["Zn", "2c", "1/3", "2/3", 0.25], ["Sn", "2d", "1/3", "2/3", 0.75]], "relaxed_in": "r²SCAN", "starting_structure": "a measured one from the Crystallography Open Database"}, "ground_state": {"method": "r²SCAN", "program": "our DFT code", "energy_above_hull_meV_per_atom": 0, "magnetic_order": "none"}, "notes_on_the_results": {"notes": ["Within 1.5 eV of the Fermi level the density of states, per eV and atom and averaged over about 0.1 eV, is highest (1.52) at −0.85 eV. It stays above half of that from −1.18 to −0.68 eV. Within 1.5 eV of the Fermi level it is lowest (0.100) at −0.15 eV."]}, "run_times": {"this_property": ["Our DFT code, r²SCAN single point with density of states, 2 runs (6 atoms, 324 k-points, 1,792-point k-mesh for the density of states): 31 to 32 s each on 4 vCPUs (Intel Xeon).", "Of these, the runs added for the analysis of the shells used 2.1 vCPU-minutes.", "Of these, the runs added for the analysis of the Fermi level used 2.1 vCPU-minutes."]}}